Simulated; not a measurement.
{"formula": "Bi4Sb3Te", "space_group": "Pm", "property": "Mössbauer parameters", "of": {"nucleus": "121Sb"}, "method": {"name": "r²SCAN+rVV10", "program": "dft", "known_error": "In our tests its isomer shifts missed 16 measured ones by 0.5 mm/s on average, and its quadrupole couplings missed 83 measured ones of various elements, three of them Sb's, by 10% in the median."}, "notes": ["The parameters are for atoms at rest. Velocities are for the γ ray of 37.13 keV. The coupling is eQVzz, for the ground level's tabulated quadrupole moment Q of −543 mb (Stone, IAEA, INDC(NDS)-0833, 2021). A site's number counts its element's sites in the structure's order.", "The isomer shift is against InSb, from the density at the nucleus by a straight line that is fitted to the measured shifts of 16 sites. In our tests that line put InSb itself at +0.47 mm/s, and not at zero. How well it ranks similar crystals hasn't been tested.", "Spin–orbit coupling is left out, which can move the gradients at and beside Bi, Sb and Te. In our tests it moved some heavy elements' by next to nothing, and Bi's in Bi₂Se₃ by over half."], "values": {"sites": {"Sb1": {"isomer_shift_mm_per_s": -1.91, "quadrupole_coupling_mm_per_s": 2.15, "Vzz_1e21_V_per_m2": -4.91, "asymmetry": 0.63, "Vzz_axis": "at 53° to its shortest bond (to Bi)"}, "Sb2": {"isomer_shift_mm_per_s": -1.95, "quadrupole_coupling_mm_per_s": 1.66, "Vzz_1e21_V_per_m2": -3.8, "asymmetry": 0.51, "Vzz_axis": "at 55° to its shortest bond (to Bi)"}, "Sb3": {"isomer_shift_mm_per_s": -1.57, "quadrupole_coupling_mm_per_s": -1.3, "Vzz_1e21_V_per_m2": 2.96, "asymmetry": 0.15, "Vzz_axis": "at 41° to its shortest bond (to Bi)"}}, "mean_isomer_shift_mm_per_s": -1.81}, "structure": {"cell": {"a": 7.84, "b": 4.398, "c": 7.951, "beta": 108.22}, "sites": [["Bi", "1a", 0, 0, 0], ["Bi", "1a", 0.486, 0, 0.4861], ["Bi", "1b", 0.0053, 0.5, 0.5115], ["Bi", "1b", 0.4986, 0.5, 0.0177], ["Sb", "1a", 0.2166, 0, 0.7473], ["Sb", "1a", 0.7163, 0, 0.2472], ["Sb", "1b", 0.2201, 0.5, 0.2475], ["Te", "1b", 0.7153, 0.5, 0.747]], "relaxed_in": "r²SCAN+rVV10", "starting_structure": "a calculated one from the Alexandria database"}, "ground_state": {"method": "r²SCAN+rVV10", "program": "dft", "energy_above_hull_meV_per_atom": 53, "magnetic_order": "none"}, "notes_on_the_results": {"notes": ["By Löwdin's projections, Sb1's valence shell holds 1.77 s and 3.35 p electrons, of which the p orbital along the axis of Vzz holds 1.16 electrons, and the two across it 1.10 each on average; Sb2's valence shell holds 1.77 s and 3.35 p electrons, of which the p orbital along the axis of Vzz holds 1.15 electrons, and the two across it 1.10 each on average; Sb3's valence shell holds 1.75 s and 3.40 p electrons, of which the p orbital along the axis of Vzz holds 1.11 electrons, and the two across it 1.14 each on average. These counts move charge from anions to cations, so they compare only between sites with like neighbours, and to about 0.03 electron. In our tests an imbalance of under 0.2 electron followed the gradient poorly. In a few test crystals an s electron was worth about −19 mm/s of shift, and a p electron +1."]}, "run_times": {"this_property": ["r²SCAN+rVV10 single point with electric field gradients, 2 runs (8 atoms): 32 s (770 k-points) and 59 s (1,620 k-points) on 16 vCPUs (AMD EPYC).", "r²SCAN+rVV10 single point (8 atoms, 336 k-points): 23 s on 16 vCPUs (AMD EPYC).", "Together these used 30 vCPU-minutes."]}}